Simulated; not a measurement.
{"series": "Permittivity and gap: rutile TiO₂ with 4 M for Ti and 1 Ti vacancy in 16 formula units, in the lowest arrangement found, stress-free", "what_changes": "M", "about": "These values are gathered from the members' own records, and the series may have further members that aren't given here. A pair of members is compared in the methods that have both. The methods disagree on it if two put it in opposite orders, each by more than any stated margin, and it's otherwise too close to tell if one is within that margin. Signs are counted likewise. A percentage is null where the mean size is within the margin. Agreement between methods doesn't show that they're right.", "quantities": [{"quantity": "1000 over the mean static permittivity", "methods_and_checks": ["DFT in VASP at 0 K, in small ordered cells, from structures that the learned potential PET-MAD proposed. Each functional has its own relaxations. A ferroelectric cell's permittivity is that of one frozen domain. So a dopant or strain that makes it more polar can lower it here, and yet raise it at room temperature, by bringing the Curie point nearer. No such permittivity has a check against measurements. Of the checks against measurements that bear on such cells, r²SCAN+rVV10 passed 1 and missed 3, as the members' records say. It missed the check of changes with doping and alloying. A doped cell is one arrangement in one shape of cell, either of which can decide the sign of a change. Undoped rutile TiO₂ is much too soft here. Its permittivity in r²SCAN+rVV10 is about 270 along a and 440 along c, against a measured 90 and 167 at room temperature, and 115 and 251 at 4 K (Samara and Peercy). So it probably turns polar too readily with strain or dopants. In PBEsol even the stress-free crystal distorts, by its vibration at (½, ½, ¼), which the real one doesn't."]}, {"quantity": "the permittivity between fields of ±1 MV/cm along the most polarisable axis", "methods_and_checks": ["DFT in VASP at 0 K, in small ordered cells, from structures that the learned potential PET-MAD proposed. Each functional has its own relaxations. Of the checks against measurements that bear on such cells, r²SCAN+rVV10 passed none and missed 1, as the members' records say. A doped cell is one arrangement in one shape of cell, either of which can decide the sign of a change."], "agreement": {"margin": 5.8, "all methods": {"on_each_pair's_order": {"agree": 6, "disagree": 0}}}}, {"quantity": "the gap, in eV", "methods_and_checks": ["DFT in VASP at 0 K, in small ordered cells, from structures that the learned potential PET-MAD proposed. Each functional has its own relaxations, but for the hybrids and any G₀W₀, which are on the r²SCAN+rVV10 structures. Of the checks against measurements that bear on such cells, HSE06 passed 1 and missed none, as the members' records say. A doped cell is one arrangement in one shape of cell, either of which can decide the sign of a change."]}]}